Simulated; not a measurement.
{"series": "Interstitials at the 30° Shockley partial (Al core) in AlAs", "what_changes": "the defect", "about": "These values are gathered from the members' own records, and the series may have further members that aren't given here. A pair of members is compared in the methods that have both. The methods disagree on it if two put it in opposite orders, each by more than any stated margin, and it's otherwise too close to tell if one is within that margin. Signs are counted likewise. A percentage is null where the mean size is within the margin. Agreement between methods doesn't show that they're right.", "quantities": [{"quantity": "the binding energy at the best place found, with the Fermi level at mid-gap unless a note says otherwise, in eV (positive for attraction)", "methods_and_checks": ["Plane-wave PAW DFT, on periodic arrays of dislocations 1 to 4 nm apart. r²SCAN relaxed the structures, and the other methods are single points. This kind of calculation missed its small check against measurements. In Si, r²SCAN binds neutral O 44% and neutral B 90% more strongly than measured, and neutral Au 53% more weakly, though measurements average over sites. A weaker check of sites, mostly against images of nitride alloys, passed with 9 of 10: in eight cases in GaN, AlN and diamond (four from one experiment) r²SCAN puts the solute on the observed side of the core, as its size alone would, and in GaN it picks the dislocation that gathers more Al, but not the one that gathers more Mg. Binding energies in other hosts, and the charge levels, are unchecked."], "members": [{"member": "H", "note": "Its charge is +1 at the core and −1 in the perfect crystal. Its record lists doubts.", "r²SCAN": 2.08, "HSE06": 2.17, "dielectric-dependent r²SCAN hybrid": 2.24}, {"member": "Li", "note": "Its charge is +1 at the core and +1 in the perfect crystal. Its record lists doubts.", "r²SCAN": 0.66, "HSE06": 0.65, "dielectric-dependent r²SCAN hybrid": 0.66}, {"member": "Be", "note": "Its charge is +2 at the core and +2 in the perfect crystal. Its record lists doubts.", "dielectric-dependent r²SCAN hybrid": 0.9}, {"member": "O", "r²SCAN": 3.08, "HSE06": 2.92, "dielectric-dependent r²SCAN hybrid": 3.12}, {"member": "F", "note": "Its charge is +1 at the core and −1 in the perfect crystal. Its record lists doubts.", "r²SCAN": 2.25, "HSE06": 2.36, "dielectric-dependent r²SCAN hybrid": 2.42}, {"member": "Ni", "note": "Its charge is +1 at the core and 0 in the perfect crystal. Its record lists doubts.", "r²SCAN": 0.55, "HSE06": 0.51, "dielectric-dependent r²SCAN hybrid": 0.59}, {"member": "Cu", "note": "Its charge is +1 at the core and +1 in the perfect crystal. Its record lists doubts.", "r²SCAN": 0.5, "dielectric-dependent r²SCAN hybrid": 0.5}, {"member": "Zn", "note": "Its charge is +2 at the core and +2 in the perfect crystal. Its record lists doubts.", "r²SCAN": 1.12, "HSE06": 1.17, "dielectric-dependent r²SCAN hybrid": 1.1}]}]}